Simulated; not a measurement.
{"formula": "Y2O2S", "space_group": "Immm", "property": "electric field gradients and quadrupole couplings", "method": {"name": "r²SCAN", "program": "our DFT code", "known_error": "In our tests on 74 crystals, 83 quadrupole couplings of various elements lay typically 10% from the measured ones, and within 25% four times in five, though small ones can be far off."}, "notes": ["The gradients are for atoms at rest. Vzz is the tensor's principal value of largest size. A coupling is the size of eQVzz/h, for the isotope's tabulated quadrupole moment Q (Stone, IAEA, INDC(NDS)-0833, 2021).", "The remaining notes are on the crystal's structure and ground state.", "The gap in r²SCAN is typically 20 to 30% too narrow, by our tests."], "values": {"sites": {"Y": {"Vzz_1e21_V_per_m2": 3.78, "asymmetry": 0.25}, "O": {"Vzz_1e21_V_per_m2": 0.56, "asymmetry": 0.7, "Vzz_axis": "along c", "isotope": "17O", "quadrupole_coupling_size_MHz": 0.348, "highest_NQR_line_MHz": 0.097}, "S": {"Vzz_1e21_V_per_m2": 1.28, "asymmetry": 0.16, "isotope": "33S", "quadrupole_coupling_size_MHz": 2.15, "highest_NQR_line_MHz": 1.08}}}, "structure": {"cell": {"a": 3.758, "b": 4.185, "c": 12.306}, "sites": [["Y", "4i", 0, 0, 0.165], ["O", "4j", 0.5, 0, 0.2703], ["S", "2b", 0, 0.5, 0.5]], "relaxed_in": "r²SCAN", "starting_structure": "a calculated one from the Alexandria database"}, "ground_state": {"method": "r²SCAN", "program": "our DFT code", "energy_above_hull_meV_per_atom": 79, "magnetic_order": "none"}, "repeats": [{"of": "a calculation of field gradients", "report": ["Electric field gradients at O, by VASP in r²SCAN, for the crystal at rest. Vzz is the tensor's principal value of largest size, in 10²¹ V/m², and η its asymmetry. C_Q is the size of eQVzz/h, for ¹⁷O, which has spin 5/2 and Q = −25.6 mb. Every atom is held where it was in our DFT code's calculation of the field gradients.", "O: Vzz = +0.60 along c and η = 0.72, so ¹⁷O has C_Q = 0.370 MHz and its highest NQR line at 0.102 MHz.", "Vzz at other sites: Y +3.61, S +1.12.", "In our tests in r²SCAN, gradients of under 10²¹ V/m² differed between the two codes by 0.09 × 10²¹ or more at one site in ten.", "The number of sites follows from the structure, which the repeat holds, so it isn't checked."]}], "notes_on_the_results": {"notes": ["By Löwdin's projections, O's p orbital along the axis of Vzz holds 1.68 electrons, and the two across it 1.67 each on average. These counts move charge from anions to cations, so they compare only between sites with like neighbours, and to about 0.03 electron. In our tests an imbalance of under 0.2 electron followed the gradient poorly.", "The remaining notes are on the crystal's structure and ground state.", "The crystal lies 79 meV per atom above another structure of this formula, one from the Materials Project in space group P-3m1."]}, "run_times": {"this_property": ["Our DFT code, r²SCAN single point with electric field gradients (5 atoms, 392 k-points): 5 s on 4 vCPUs (AMD EPYC).", "Our DFT code, r²SCAN single point (5 atoms, 392 k-points): 7 s on 4 vCPUs (Intel Xeon).", "Together these used 48 vCPU-seconds."]}}